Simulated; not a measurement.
{"formula": "EuPdCd", "space_group": "Pnma", "property": "magnetic ground state among collinear orders", "method": {"name": "r²SCAN", "program": "our DFT code", "known_error": "On compounds whose moments are Eu's in our tests, it told rightly whether a magnet has a net moment or is an antiferromagnet in 40 of 65, gave a net moment to 25 of the 51 antiferromagnets, and gave moments to all 6 that have no magnetic order. Its competing phases and elements may have used any of our builds. Put on one zero, their energies agreed within 0.13 meV per atom in nine of ten, but about one magnetic run in fifty ended in another state."}, "notes": ["The moments are spins alone, and a site's is that within a sphere whose radius is about 0.4 of its atom's shortest bond.", "The polarisation is averaged over about 0.1 eV.", "Eu's filled 4f levels lie too high, and can add states of one spin at the Fermi level, so the polarisation may be far too large.", "r²SCAN puts Eu's filled 4f levels too high, which narrows the gap of a compound of divalent Eu or closes it, and its volume can be 5% too small.", "r²SCAN can choose the wrong magnetic order in a metal."], "caution": "Some of these results are doubtful; see the notes after them.", "values": {"magnetic_order": "ferromagnetic", "kind_of_order_is_decided_in_this_method": true, "net_moment_μB_per_formula_unit": 7.08, "magnetisation_T": 1.18, "site_moments_μB": {"Eu": 6.81, "Pd": -0.04}, "spin_polarisation_at_fermi_level_percent": 38, "list_of_orders": [{"order": "parallel spins", "energy_meV_per_magnetic_atom": 0}, {"order": "spins opposed in none of the Eu–Eu pairs at 3.85 Å and half at 3.89 Å", "energy_meV_per_magnetic_atom": 3.1}, {"order": "spins opposed in half of the Eu–Eu pairs at 3.85 Å and none at 3.89 Å", "energy_meV_per_magnetic_atom": 5.5}, {"order": "spins opposed in half of the Eu–Eu pairs at 3.85 Å and all at 3.89 Å", "energy_meV_per_magnetic_atom": 6.0}, {"order": "spins opposed in all of the Eu–Eu pairs at 3.85 Å and half at 3.89 Å", "energy_meV_per_magnetic_atom": 8.8}]}, "structure": {"cell": {"a": 7.41, "b": 4.372, "c": 8.645}, "sites": [["Eu", "4c", 0.0361, 0.25, 0.181], ["Pd", "4c", 0.2609, 0.25, 0.8725], ["Cd", "4c", 0.1402, 0.25, 0.5619]], "relaxed_in": "r²SCAN", "starting_structure": "a measured one from the Crystallography Open Database"}, "ground_state": {"method": "r²SCAN", "program": "our DFT code", "energy_above_hull_meV_per_atom": 0}, "repeats": [{"of": "relaxation and ground state", "report": ["VASP relaxed EuPdCd again in r²SCAN, from our DFT code's structure but with its own starting spins, with VASP's own PAW files and energies of the elements. Our DFT code's values are in brackets.", "It has space group Pnma, with a = 7.411 Å (7.410 Å), b = 4.346 Å (4.372 Å), c = 8.667 Å (8.645 Å), and no atom shifted by more than 0.012 Å within the cell.", "Formation energy: −0.653 eV per atom (−0.648).", "Volume: 23.26 Å³ per atom (23.34).", "Gap: 0.00 eV (0.00).", "Net moment: 7.06 μB per formula unit (7.08).", "Largest site moment: 6.79 μB (6.81).", "Magnetism: undecided, since the lowest states are too close to rank with confidence. One has opposed spins and no net moment, and the results here are for another, which is ferromagnetic, with a net moment of 7.06 μB per formula unit (μ₀M = 1.179 T). The moments within atomic spheres, whose radii are about 0.4 of each atom's shortest bond and so grow with it, are Eu 6.79, Pd −0.04 μB.", "This is the lowest state found from 12 collinear starts. On the structure relaxed from parallel spins, rougher runs with fewer k-points give the states these energies in meV per Eu, by the share of Eu–Eu pairs that are opposed: parallel, 0; none at 3.85 Å and half at 3.89 Å, +2.2; none at 3.85 Å and all at 3.89 Å, +5.9; half at 3.85 Å and half at 3.89 Å, +7.1; all at 3.85 Å and half at 3.89 Å, +9.4. With each relaxed and with the full k-points, the best other state lies 3.5 meV per Eu higher. The list leaves out further states, from +7.2 up."], "run_times": {"this_calculation": ["VASP, r²SCAN single point (12 atoms, 24 k-points, spin-polarised, light settings): 11 min on 4 vCPUs (AMD EPYC).", "VASP, r²SCAN single point, 15 runs (spin-polarised): from 8.5 min (12 atoms, 112 k-points, light settings) to 3.7 h (24 atoms, 56 k-points, light settings) on 16 vCPUs, summing to 13 h.", "VASP, r²SCAN single point (24 atoms, 90 k-points, spin-polarised): 78 min on 32 vCPUs (AMD EPYC).", "The learned potential PET-OMat, finite-difference Hessian to precondition DFT's relaxation, 3 runs: from 11 s (12 atoms) to 15 s (24 atoms) on 4 vCPUs (AMD EPYC), summing to 37 s.", "VASP, r²SCAN relaxation (12 atoms, 72 k-points, spin-polarised, 3 steps): 25 min on 16 vCPUs (Intel Xeon).", "VASP, r²SCAN relaxation, 2 runs (spin-polarised): 33 min (12 atoms, 180 k-points, 3 steps) and 5.2 h (24 atoms, 90 k-points, 7 steps) on 32 vCPUs (AMD EPYC).", "VASP, r²SCAN single point with band energies (12 atoms, 180 k-points, bands at 104 k-points, spin-polarised): 75 min on 16 vCPUs (AMD EPYC).", "Together these used 463 vCPU-hours."]}}], "notes_on_the_results": {"notes": ["By their coarse meshes of k-points, the list's energies can be several meV off.", "Learned potentials relaxed some other structures of this formula and put them higher, and DFT didn't calculate them, so one may still be lower.", "This is the lowest state found from 12 collinear starts. The list's distances and energies, per Eu, are from rougher runs with fewer k-points, on the structure relaxed from parallel spins. With the full k-points, and relaxed only where that promised a gain, the best other state lies 4.9 meV per Eu higher. The list leaves out further states, from +6.5 up."]}}